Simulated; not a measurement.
{"title": "H₂O breaking the Si–Ge back bond of (*Ge)₂(*GeH)Si(OH), on Si₀.₅Ge₀.₅(100)-(2×1), with one H on each dimer atom, at site 4", "sort": "cleavage of a back bond", "process": "chemical etching, by neutral molecules or atoms in a vacuum, with no ions, light or solvent", "equation": "(*Ge)₂(*GeH)Si(OH) + H₂O(g) → (*Ge)(*GeH)Si(OH)₂ + *GeH", "notation": "A star marks an atom that is bound to the rest of the solid, a dot a dangling bond, and (g) one molecule or atom in the gas.", "surface": "Si₀.₅Ge₀.₅(100)-(2×1), with one H on each dimer atom. On the reacting Si atom, OH took the place of H.", "molecules": ["H₂O, water"], "series": [{"series": "A molecule breaks one of a surface atom's bonds (the etchant: H₂O; the surface: Si₀.₅Ge₀.₅(100)-(2×1), with one H on each dimer atom; the site: 4; the bond: to *Ge (a back bond); the atom's end groups: (OH); the atom's bonds to the solid: 3)", "what_changes": "the proton's relay", "here": "none"}, {"series": "A molecule breaks one of a surface atom's bonds (the etchant: H₂O; the proton's relay: none; the surface: Si₀.₅Ge₀.₅(100)-(2×1), with one H on each dimer atom; the site: 4; the atom's end groups: (OH); the atom's bonds to the solid: 3; the kind of bond: one to the solid)", "what_changes": "the bond", "here": "to *Ge (a back bond)"}, {"series": "A molecule breaks one of a surface atom's bonds (the etchant: H₂O; the proton's relay: none; the surface: Si₀.₅Ge₀.₅(100)-(2×1), with one H on each dimer atom; the site: 4; the bond: to *Ge (a back bond); the atom's bonds to the solid: 3)", "what_changes": "the atom's end groups", "here": "(OH)"}, {"series": "A molecule breaks one of a surface atom's bonds (the etchant: H₂O; the proton's relay: none; the atom's end groups: (OH); the atom's bonds to the solid: 3; the kind of bond: one to the solid)", "what_changes": "the surface and its site, and where an atom has unlike bonds the one that breaks", "here": "Si₀.₅Ge₀.₅(100)-(2×1), with one H on each dimer atom; site 4; (*Ge)₂(*GeH)Si(OH); bond to *Ge (a back bond)"}, {"series": "A molecule breaks one of a surface atom's bonds (the etchant: H₂O; the proton's relay: none; the surface: Si₀.₅Ge₀.₅(100)-(2×1), with one H on each dimer atom; the site: 4; the atom's end groups at first: (OH); the kind of bond: one to the solid; the earlier steps' gas: H₂O)", "what_changes": "the number of earlier steps on that atom, and where an atom has unlike bonds the one that breaks", "here": "0, (*Ge)₂(*GeH)Si(OH), bond to *Ge (a back bond)"}], "method": {"slab": "The slab was cut from the bulk crystal, with 7 atomic layers and an H-capped back. The lowest 2 layers and their H are held. For this record DFT relaxed all but the 32 held atoms of the slab's 81 (Ge₂₈Si₂₈H₂₄O), in a periodic cell of 11.07 by 11.07 Å at 90° (1.22 nm²) that is 25 Å high. The cell's sides and the held atoms' places were set beforehand, with our DFT code, another plane-wave PAW code.", "dft": "Plane-wave PAW DFT in VASP 6.6.1, with a cutoff of 500 eV, a 2×2 mesh of k-points shifted from Γ by 0.5 and 0.5 of a step, Gaussian smearing of 0.01 eV and a dipole correction. Each gas is one molecule in a box, at the same cutoff. The PAW datasets are VASP's Ge_GW, Ge_d, H_GW, O_GW_new and Si, whose projectors are applied in real space on slabs. Of an element's two, the one with the d shell as valence is for its atoms in the bonds that the search named, those that leave, those bound to N, O or F before the step, and a gas's. Structures were converged on r²SCAN+rVV10's own forces, to 0.03 eV/Å unless a doubt says otherwise, by our optimiser, in which a learned potential only chooses the next point. Each energy is then a single point from a fresh start, with its total moment held at a whole number. Where a closed shell on a slab had orbitals that polarise easily, or a narrow gap, a start with opposed moments was tried too, and a triplet if that won, if the gap was narrow or, in r²SCAN+rVV10, if one atom had filled and empty levels close together. A molecule with a small gap was tried at other total moments. Other methods began from r²SCAN+rVV10's moments, and on a slab kept an open shell's total. The lowest state is given, and that search can miss a lower one. The values in HSE06-D3(BJ), rev-vdW-DF2 and RPBE are such single points on r²SCAN+rVV10's structures, and not those methods' own minima or saddles. RPBE has no dispersion term, so can put a state that dispersion binds, as it does a large adsorbed molecule, far too high. Short launches in RPBE start each run, seed its spins, and print the charges of r²SCAN+rVV10's orbitals, which they then hold still. Their energies and forces, of which VASP can warn, aren't used. HSE06's exact exchange is on VASP's coarser grid (PRECFOCK = Fast), which by an estimate puts about 1% of such cases off by 0.02 to 0.05 eV, or over 10% of a small value.", "search": "Paths were searched with the potential PET-MAD (PET-MAD-S 1.6, learned from r²SCAN without spin), with D3(BJ) added. From 2 choices of reacting atoms it relaxed 107 poses with the bonds half made, tried to climb from 13 of them to saddles, and drove the bonds from 10 other starts, and found 23 paths, repeats included. 4 of the lowest paths were then tried in DFT. The record gives one that runs downhill from the gas if there is one, and otherwise the lowest, preferring those without side reactions. Each saddle has a negative curvature in DFT, and was followed down on both sides. A lower path, or another reaction altogether, may exist. Any barrier between the gas and the path's start wasn't searched for in DFT. Beside those counts, a second search from 29 new starts, with another learned potential, offered DFT one further path. The lowest product was also sought by a second search, from new starts.", "clusters": "A value “on a cluster” is the slab's in HSE06-D3(BJ), plus the named method's less HSE06-D3(BJ)'s on H18Ge4O2Si5, which is cut from each structure around the reacting atoms, with H on its 12 cut bonds. A gas is its own cluster. Those runs are PySCF's, all-electron and scalar-relativistic (X2C), with density fitting and no counterpoise correction. The functionals are in x2c-TZVPPall with added diffuse functions, and the VV10 and rVV10 terms are evaluated on densities that were converged without them. Whatever the cluster leaves out, such as most of a molecule's binding by dispersion, stays the hybrid's. As a test of the cut, the change from r²SCAN+rVV10 to HSE06-D3(BJ) in the barrier differs by 0.01 eV between cluster and slab, or 1% of that value. In six steps of deposition, ωB97M-V's values on a cluster lay a mean 0.07 eV (6%) from its values on the whole slab in our DFT code, mostly binding more, and 0.19 eV (25%) for one adsorption.", "zero_point_terms": "They are harmonic, from the vibrations of 14 atoms at and around the reacting bonds, with all the others held. DFT's are from central differences of 0.03 Å, which soften the turning of an X–H, so that a free H₂'s or HF's reads up to about 200i cm⁻¹. "}, "known_errors": ["Where 17 saddles from the same search were set against experiments, mostly for small molecules on silicon and metals, r²SCAN+rVV10's energy from the gas was off by 0.38 eV on average (70% of their mean size), and too low in 16. Against seven measured activation energies of eliminations from silanes, halodisilanes and germanes in the gas, r²SCAN+rVV10 with zero-point terms was off by 0.18 eV on average (8%), and missed our mark on the changes between like reactions (0.28 eV off, or about 100% of their mean size). On those molecules ωB97M-V (7%) and CCSD(T) (5%) met our marks. The highest step of one atom's removal didn't predict the measured activation energies of eight whole etches of Si and SiO₂, and missed our mark. Three of those, all by halogens or their atoms, had a stage for which no path to a stable product was found, and the other five were off by 0.8 eV on average (about 80%). These checks, and any counts of repeated searches, are from calculations in our DFT code, another code. The quickest 26 of 28 steps that were searched afresh in both codes had the same sort of outcome, though in one a search found only a part of the path. Their r²SCAN+rVV10 barriers and other energies differed by a mean 0.018 eV (under 2%), and by at most 0.05 eV but for two reaction energies (0.13 and 0.28 eV), whose searches probably found different products. The other 2 weren't compared.", "In a random 44 steps with a whole barrier, a harder search from another seed moved that by a mean 0.04 eV (3%), and lowered no highest saddle by over 0.05 eV, but in two it found only a barrier 0.3 or 0.5 eV (5 or 48%) higher. Of eight with a partial or stray path, it lowered one by 1.05 eV (75% of those barriers' mean). Of 11 with no barrier, it gave a saddle in one. ", "Energies are electronic ones, extrapolated to no smearing, with no zero-point, thermal or entropy terms and no spin–orbit coupling. They hold for this slab and coverage, and the slab's size wasn't varied for this case."], "doubts": ["The alloy is one random arrangement, with each layer half Ge and every dimer Si–Ge, whereas Ge gathers at a real face."], "reacting_bonds": {"mechanism_searched": "The reacting Si atom gains OH, and the Ge atom from which it parts gains H.", "site_and_mechanism": "directly", "bonds_to_form": ["Si53–O82", "Ge45–H83"], "bonds_to_break": ["O82–H83", "Si53–Ge45"]}, "outcome": "One saddle was found on the path.", "values": [{"quantity": "barrier", "definition": "The energy of the saddle less that of the adsorbed complex. The path itself starts 0.22 eV above the latter, and no barrier between those two was calculated.", "eV": {"r²SCAN+rVV10": 1.42, "HSE06-D3(BJ)": 1.49, "rev-vdW-DF2": 1.37, "RPBE": 1.54, "ωB97M-V on a cluster": 1.49}, "agreement": "The slab's 3 methods with dispersion span 0.12 eV, or 8% of r²SCAN+rVV10's value.", "zero_point_term_to_add_eV": {"r²SCAN+rVV10": -0.05}}, {"quantity": "saddle's energy from the gas", "definition": "The energy of the saddle less that of the reactants apart. It's negative where the saddle lies below the gas's level.", "eV": {"r²SCAN+rVV10": 0.89, "HSE06-D3(BJ)": 0.99, "rev-vdW-DF2": 0.88, "RPBE": 1.38, "ωB97M-V on a cluster": 1.01}, "agreement": "The slab's 3 methods with dispersion agree on the sign, and span 0.11 eV, or 12% of r²SCAN+rVV10's value. RPBE, without dispersion, has the same sign as r²SCAN+rVV10.", "zero_point_term_to_add_eV": {"r²SCAN+rVV10": 0.03}}, {"quantity": "reverse barrier", "definition": "The energy of the saddle less that of the path's end.", "eV": {"r²SCAN+rVV10": 1.27, "HSE06-D3(BJ)": 1.19, "rev-vdW-DF2": 1.17, "RPBE": 1.25, "ωB97M-V on a cluster": 1.36}, "agreement": "The slab's 3 methods with dispersion span 0.10 eV, or 8% of r²SCAN+rVV10's value.", "zero_point_term_to_add_eV": {"r²SCAN+rVV10": 0.02}}, {"quantity": "adsorption energy", "definition": "The energy of the adsorbed complex less that of the reactants apart. It's negative where the gas binds, before it reacts. Only places near the reacting sites were searched.", "eV": {"r²SCAN+rVV10": -0.54, "HSE06-D3(BJ)": -0.5, "rev-vdW-DF2": -0.49, "RPBE": -0.16, "ωB97M-V on a cluster": -0.48}, "agreement": "The slab's 3 methods with dispersion agree on the sign, and span 0.05 eV, or 9% of r²SCAN+rVV10's value. RPBE, without dispersion, has the same sign as r²SCAN+rVV10.", "zero_point_term_to_add_eV": {"r²SCAN+rVV10": 0.08}}, {"quantity": "reaction energy", "definition": "The energy of the path's end less that of the reactants apart. It's negative where the step releases energy. The product is the minimum in which this path ends, and may not be the lowest.", "eV": {"r²SCAN+rVV10": -0.38, "HSE06-D3(BJ)": -0.2, "rev-vdW-DF2": -0.29, "RPBE": 0.14, "ωB97M-V on a cluster": -0.35}, "agreement": "The slab's 3 methods with dispersion agree on the sign, and span 0.18 eV, or 47% of r²SCAN+rVV10's value. RPBE, without dispersion, has the opposite sign to r²SCAN+rVV10.", "zero_point_term_to_add_eV": {"r²SCAN+rVV10": 0.01}}, {"quantity": "reaction energy to the lowest product found", "definition": "The same equation's energy, to the lowest product of a separate search over sites and conformers, which a learned potential proposed and DFT relaxed. No path to that product was calculated. This case's series take this value. Its route or site: directly. In it Ge45 is bonded to H83, Si37, Si40 and Ge52; Si53 is bonded to O82, O80, Ge50 and Ge46; O82 is bonded to H84 and Si53; H83 is bonded to Ge45.", "eV": {"r²SCAN+rVV10": -0.44, "HSE06-D3(BJ)": -0.25, "rev-vdW-DF2": -0.34, "RPBE": 0.1}, "agreement": "The slab's 3 methods with dispersion agree on the sign, and span 0.19 eV, or 43% of r²SCAN+rVV10's value. RPBE, without dispersion, has the opposite sign to r²SCAN+rVV10."}], "rate_constants": {"about": "log₁₀ of rates in s⁻¹ over one saddle at one site, by harmonic transition-state theory. Each takes its method's energies, and r²SCAN+rVV10's quantum vibrations of the atoms that the zero-point terms cover, with those under 50 cm⁻¹ raised to that. The spread is that of the methods with dispersion. It isn't the whole error, since tunnelling, other paths, anharmonic motion and the other atoms' entropy are left out. None is given where a barrier is too low for the theory, or from a molecule that the method binds by under 3kT. They haven't been checked against measurements, and aren't rates of growth or etching.", "tables": [{"of": "From the gas over the saddle. It's for a free site and an ideal gas at 1 Torr, and holds while adsorbed molecules mostly desorb again. None is given where they would mostly fill the site.", "rates": [{"celsius": 25, "log10_per_second": {"r²SCAN+rVV10": -12.9, "HSE06-D3(BJ)": -14.7, "rev-vdW-DF2": -12.7, "RPBE": -21.2, "ωB97M-V on a cluster": -15.0}, "spread_in_decades": 2.3}, {"celsius": 250, "log10_per_second": {"r²SCAN+rVV10": -6.4, "HSE06-D3(BJ)": -7.5, "rev-vdW-DF2": -6.3, "RPBE": -11.2, "ωB97M-V on a cluster": -7.6}, "spread_in_decades": 1.3}, {"celsius": 600, "log10_per_second": {"r²SCAN+rVV10": -2.9, "HSE06-D3(BJ)": -3.5, "rev-vdW-DF2": -2.8, "RPBE": -5.8, "ωB97M-V on a cluster": -3.6}, "spread_in_decades": 0.8}]}, {"of": "From the adsorbed complex over the saddle. The molecule can desorb instead, so this doesn't rank gases by how readily they react.", "rates": [{"celsius": 25, "log10_per_second": {"r²SCAN+rVV10": -11.2, "HSE06-D3(BJ)": -12.4, "rev-vdW-DF2": -10.3, "RPBE": -13.3, "ωB97M-V on a cluster": -12.3}, "spread_in_decades": 2.1}, {"celsius": 250, "log10_per_second": {"r²SCAN+rVV10": -1.4, "HSE06-D3(BJ)": -2.1, "rev-vdW-DF2": -0.9, "RPBE": null, "ωB97M-V on a cluster": -2.0}, "spread_in_decades": 1.2}, {"celsius": 600, "log10_per_second": {"r²SCAN+rVV10": 3.8, "HSE06-D3(BJ)": 3.4, "rev-vdW-DF2": 4.1, "RPBE": null, "ωB97M-V on a cluster": 3.4}, "spread_in_decades": 0.7}]}, {"of": "Backwards from the path's end over the saddle.", "rates": [{"celsius": 25, "log10_per_second": {"r²SCAN+rVV10": -9.0, "HSE06-D3(BJ)": -7.7, "rev-vdW-DF2": -7.3, "RPBE": -8.6, "ωB97M-V on a cluster": -10.5}, "spread_in_decades": 3.2}, {"celsius": 250, "log10_per_second": {"r²SCAN+rVV10": 0.4, "HSE06-D3(BJ)": 1.1, "rev-vdW-DF2": 1.4, "RPBE": 0.6, "ωB97M-V on a cluster": -0.5}, "spread_in_decades": 1.9}, {"celsius": 600, "log10_per_second": {"r²SCAN+rVV10": 5.4, "HSE06-D3(BJ)": 5.8, "rev-vdW-DF2": 6.0, "RPBE": 5.5, "ωB97M-V on a cluster": 4.9}, "spread_in_decades": 1.1}]}]}, "states": {"about": "All of these are r²SCAN+rVV10's, unless a key names another method. An atom's number is its place in the cell, and a bonded neighbour is any atom within about 1.3 times the sum of the covalent radii, which at a saddle can be a mere contact. Energies count from the surface before the step, with any arriving gas far away. An imaginary wavenumber is from DFT's curvature along a direction that the optimiser's model gave, so its size is roughly a lower limit. Stiff vibrations are the harmonic ones above 1300 cm⁻¹, of the atoms around the reacting bonds alone. A slab's gap and edges are those of the whole thin slab at its k-points, surface states and underside included, so they aren't the material's own. Those points omit Γ, so they can overstate even the slab's gap, and serve only to compare states. Where a molecule has no bound empty level, its LUMO is a state of its box. The dipole is the whole cell's, and is positive where its positive end is on top. Bader's charges are left out where their basins were doubtful, and on a slab with covalent bonds between like atoms, where their signs can mislead. Hirshfeld's are on another scale, and are usually several times smaller. ", "in_order": [{"state": "the surface before the step", "is": "a minimum", "lengths_Å": {"Si53–Ge45": 2.39}, "stiff_vibrations_per_cm": [2074, 2087, 3812], "bonded_neighbours_Å": {"Ge45": "Si53 2.39, Si37 2.40, Si40 2.44, Ge52 2.45", "Si53": "O80 1.66, Ge45 2.39, Ge46 2.39, Ge50 2.46"}, "hirshfeld_charges_e": {"Ge45": -0.01, "Si53": 0.18}, "gap_eV": {"r²SCAN+rVV10": 1.64, "HSE06-D3(BJ)": 2.03}, "band_edges_from_the_vacuum_eV": {"r²SCAN+rVV10": {"highest_filled": -4.91, "lowest_empty": -3.27}, "HSE06-D3(BJ)": {"highest_filled": -5.14, "lowest_empty": -3.1}}, "dipole_e_Å": 0.1}, {"state": "the arriving gas", "is": "a molecule of H₂O", "lengths_Å": {"O82–H83": 0.96}, "stiff_vibrations_per_cm": [1629, 3778, 3882], "bonded_neighbours_Å": {"O82": "H83 0.96, H84 0.96", "H83": "O82 0.96"}, "hirshfeld_charges_e": {"O82": -0.31, "H83": 0.15}, "homo_lumo_gap_eV": {"r²SCAN+rVV10": 7.19, "HSE06-D3(BJ)": 7.95}}, {"state": "the adsorbed complex", "is": "a minimum off the path, the lowest that was found with the gas whole, which may lie at another site", "energy_eV": -0.54, "lengths_Å": {"O82–H83": 0.96, "O82–H81": 1.73, "H84–H79": 1.95}, "stiff_vibrations_per_cm": [1590, 2052, 2089, 3395, 3699, 3814], "bonded_neighbours_Å": {"H79": "Ge56 1.56", "H81": "O80 0.98", "O82": "H83 0.96, H84 0.97", "H83": "O82 0.96", "H84": "O82 0.97"}, "hirshfeld_charges_e": {"H79": -0.06, "H81": 0.11, "O82": -0.23, "H83": 0.15, "H84": 0.13}, "gap_eV": {"r²SCAN+rVV10": 1.64, "HSE06-D3(BJ)": 2.03}, "dipole_e_Å": -0.13}, {"state": "the path's start", "is": "a minimum", "energy_eV": -0.32, "lengths_Å": {"Si53–O82": 3.47, "Ge45–H83": 4.58, "O82–H83": 0.96, "Si53–Ge45": 2.39}}, {"state": "the saddle", "is": "a saddle", "energy_eV": 0.89, "lengths_Å": {"Si53–O82": 1.82, "Ge45–H83": 2.07, "O82–H83": 1.04, "Si53–Ge45": 3.2}, "angles_deg": {"H83–O82–Si53": 100, "Ge45–Si53–O82": 66, "O82–H83–Ge45": 145, "Si53–Ge45–H83": 44}, "stiff_vibrations_per_cm": [1304, 2036, 2075, 2383, 3644, 3751], "bonded_neighbours_Å": {"Ge45": "Si37 2.40, Si40 2.42, Ge52 2.48", "Si53": "O80 1.66, O82 1.82, Ge46 2.41, Ge50 2.42", "O82": "H84 0.97, H83 1.04, Si53 1.82", "H83": "O82 1.04"}, "hirshfeld_charges_e": {"Ge45": -0.1, "Si53": 0.28, "O82": -0.13, "H83": 0.1}, "gap_eV": {"r²SCAN+rVV10": 1.41, "HSE06-D3(BJ)": 1.76}, "dipole_e_Å": 0.26}, {"state": "the path's end", "is": "a minimum", "energy_eV": -0.38, "lengths_Å": {"Si53–O82": 1.65, "Ge45–H83": 1.54, "O82–H83": 2.33, "Si53–Ge45": 3.63}, "stiff_vibrations_per_cm": [2034, 2065, 2101, 3795, 3802], "bonded_neighbours_Å": {"Ge45": "H83 1.54, Si37 2.38, Si40 2.40, Ge52 2.43", "Si53": "O82 1.65, O80 1.66, Ge50 2.44, Ge46 2.47", "O82": "H84 0.96, Si53 1.65", "H83": "Ge45 1.54"}, "hirshfeld_charges_e": {"Ge45": 0.04, "Si53": 0.32, "O82": -0.28, "H83": -0.08}, "gap_eV": {"r²SCAN+rVV10": 1.74, "HSE06-D3(BJ)": 2.13}, "dipole_e_Å": 0.08}]}, "structures": {"about": "Positions in Å of the reacting groups and the atoms that hold them, with the vacuum along +z. The minima and saddles are r²SCAN+rVV10's. The slab is periodic in its plane, so two bonded atoms may be printed a cell apart.", "the path's start": "Si37 8.28 5.55 12.39; Si40 11.10 2.76 12.59; Ge45 9.64 4.23 13.88; Ge46 12.36 6.99 13.92; Ge50 8.80 7.80 15.15; Ge52 7.77 3.31 15.18; Si53 10.54 6.05 15.13; O80 10.93 5.55 16.68; O82 8.29 5.61 17.74; H83 7.96 4.79 18.10; H84 9.24 5.46 17.60", "the saddle": "Si37 8.34 5.54 12.42; Si40 11.07 2.76 12.55; Ge45 9.77 4.31 13.90; Ge46 12.34 7.01 14.01; Ge50 8.67 7.96 15.19; Ge52 7.84 3.32 15.08; Si53 10.69 6.76 15.75; O80 11.28 7.42 17.16; O82 10.44 5.20 16.66; H83 10.35 4.53 15.87; H84 11.14 5.01 17.31", "the path's end": "Si37 8.28 5.56 12.34; Si40 11.11 2.71 12.50; Ge45 9.61 4.14 13.71; Ge46 12.32 7.01 14.14; Ge50 8.69 7.95 15.22; Ge52 7.83 3.35 15.18; Si53 10.69 6.76 15.97; O80 11.22 7.65 17.27; O82 10.45 5.31 16.71; H83 10.57 5.13 14.39; H84 10.64 5.35 17.65"}, "run_times": ["relaxations with the learned potential PET-MAD and D3(BJ) (81 atoms): 58 s on 8 vCPUs (AMD EPYC).", "search for the step's paths with the learned potential PET-MAD and D3(BJ) (84 atoms): 1,771 s on 16 vCPUs (AMD EPYC).", "starts for a second search with the learned potential PET-MAD and D3(BJ) (84 atoms): 271 s on 8 vCPUs (AMD EPYC).", "searches for saddles and their ends with a learned potential, and not DFT (84 atoms): 81 s on one shared H100.", "single points on a second search's paths with the learned potential PET-MAD and D3(BJ) (84 atoms): 45 s on 4 vCPUs (AMD EPYC).", "search for the lowest product with the learned potential PET-MAD and D3(BJ) (84 atoms): 386 s on 16 vCPUs (AMD EPYC).", "first guesses at the step's saddles with the learned potential PET-MAD and D3(BJ) (84 atoms): 319 s on 16 vCPUs (AMD EPYC).", "relaxations with a learned potential, and not DFT (84 atoms): 27 s on one shared H100.", "checks of the proposed structures with the learned potential PET-MAD and D3(BJ) (84 atoms): 21 s on 8 vCPUs (Intel Xeon).", "single points of a molecule or a capped cluster in HSE06-D3(BJ), ωB97M-V, r²SCAN+rVV10, in a triple-zeta basis, in PySCF, 4 runs (26 to 29 atoms): 312 to 384 s each on 16 vCPUs (AMD EPYC, Intel Xeon).", "single points of a molecule or a capped cluster in HSE06-D3(BJ), ωB97M-V, r²SCAN+rVV10, in a triple-zeta basis, in PySCF (3 atoms): 12 s on 8 vCPUs (AMD EPYC)."]}